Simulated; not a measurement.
{"formula": "KCdInBr6", "space_group": "P-31c", "property": "orbital make-up of the electronic states", "method": {"name": "r²SCAN+rVV10, with Löwdin's projections of the states", "program": "our DFT code", "known_error": "In our tests on 61 crystals, our DFT code and VASP agreed within 0.05 eV on a centre and 1 point on a share nine times in ten, but another choice of orbitals often changes a share by 10 to 60% of itself, and typically moves a centre by 0.1 eV, or by 0.3 for an early metal's d and 0.7 for a metal's p."}, "notes": ["Our DFT code projects the states on free atoms' orbitals, made orthogonal by Löwdin's method, and our own script averages over energy, so counts and shares are approximate.", "A shell's centre is the mean energy of the middle 80% of its filled states, over all its element's atoms, and its marks are the means around their 10% and 90% points. Its count includes its share of the bonds, so a formally empty shell has one too.", "In our tests against measurement (in arXiv:1505.05245 and arXiv:2007.11150), r²SCAN put the d states of Zn and Cd 1.6 to 3.2 eV too high.", "Energies are from the valence-band top, and states are counted down to −17 eV. A shell may have gaps between its marks, so its centre is a mean and needn't be a level. Weight in a distant band can pull a mark far out, and the centre too.", "The shares of the highest filled and the lowest empty state are means over any states that are degenerate with them. Those within 0.3 eV can differ, since a flatter band nearby can outweigh that state.", "The rest of the states lies in shells that aren't named, such as most elements' outer s, or in no orbital, as between the atoms. Most metals' empty p shells aren't projected on, so their neighbours' counts and shares take in part of that weight.", "These states are calculated without spin–orbit coupling, which would split Br 4p and In 5p.", "The remaining notes are on the crystal's structure and ground state.", "The gap of a halide in r²SCAN+rVV10 is typically 25 to 35% too narrow, by our tests."], "values": {"filled_shells": {"K 3p": {"electrons_per_atom": 6.0, "centre_eV": -11.71, "lower_mark_eV": -11.8, "upper_mark_eV": -11.7}, "Cd 4d": {"electrons_per_atom": 10.0, "centre_eV": -6.81, "lower_mark_eV": -6.9, "upper_mark_eV": -6.7}, "In 5s": {"electrons_per_atom": 0.9, "centre_eV": -5.44, "lower_mark_eV": -13.7, "upper_mark_eV": -4.5}, "In 5p": {"electrons_per_atom": 1.5, "centre_eV": null, "lower_mark_eV": null, "upper_mark_eV": -1.9}, "Br 4p": {"electrons_per_atom": 5.5, "centre_eV": -1.13, "lower_mark_eV": -3.0, "upper_mark_eV": -0.2}}, "shares_within_0.3_eV_of_the_valence_band_top_percent": {"Br 4p": 98, "Cd 4d": 2, "the rest": 1}, "shares_within_0.3_eV_of_the_conduction_band_bottom_percent": {"In 5s": 43, "Br 4p": 35, "the rest": 22}, "shares_of_the_highest_filled_state_percent": {"Br 4p": 97, "Cd 4d": 2}, "shares_of_the_lowest_empty_state_percent": {"In 5s": 37, "Br 4p": 27, "the rest": 35}}, "structure": {"cell": {"a": 7.035, "c": 13.909}, "sites": [["K", "2b", 0, 0, 0], ["Cd", "2c", "1/3", "2/3", 0.25], ["In", "2d", "2/3", "1/3", 0.25], ["Br", "12i", 0.0087, 0.3729, 0.6369]], "relaxed_in": "r²SCAN+rVV10", "starting_structure": "a calculated one from the Alexandria database"}, "ground_state": {"method": "r²SCAN+rVV10", "program": "our DFT code", "energy_above_hull_meV_per_atom": 20, "magnetic_order": "none"}, "notes_on_the_results": {"notes": ["Part of In 5p lies far down, among the s bands, which pull its lower mark down to −13.6 eV, and can pull its centre too, which comes out at −6.19 eV, so neither is given as a value.", "The highest energy at which K 3p holds most of the states is −11.65 eV, and the next band begins 4.70 eV above that."]}, "run_times": {"this_property": ["Our DFT code, r²SCAN+rVV10 single point with density of states (18 atoms, 48 k-points, 324-point k-mesh for the density of states): 45 s on 16 vCPUs (Intel Xeon)."]}}